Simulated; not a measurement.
{"formula": "K3Si(NO3)F6", "space_group": "P6_3/mmc", "property": "Raman spectrum", "method": {"name": "harmonic modes at Γ, from force constants, Born charges and Raman tensors by perturbation theory in r²SCAN, with Placzek's formula for a powder's areas at 532 nm and 300 K, off resonance", "program": "The DFT code, with our own scripts for the modes, their symmetries and their areas", "known_error": "In our tests on 40 insulators, half of 110 measured Raman lines were met within 1.4%, and nine in ten within 7%; the line of largest area was the one that is measured strongest in 8 of 10 crystals (whose spectra we took from memory), and no efficiency was set against a measured one."}, "notes": ["Strongest means of largest area. Widths aren't calculated, and a narrow line may stand taller.", "Only a few kinds of bond are examined in naming a mode's motion, so it may also stretch others.", "The remaining notes are on the crystal's structure and ground state.", "The gap in r²SCAN is typically 20 to 30% too narrow, by our tests."], "structure": {"cell": {"a": 5.588, "c": 14.282}, "sites": [["K", "2b", 0, 0, 0.25], ["K", "4f", "1/3", "2/3", 0.5902], ["Si", "2a", 0, 0, 0], ["N", "2c", "1/3", "2/3", 0.25], ["O", "6h", 0.4629, 0.9258, 0.25], ["F", "12k", 0.1431, 0.2862, 0.0684]], "relaxed_in": "r²SCAN", "starting_structure": "a calculated one from the Materials Project"}, "values": {"lines_allowed_by_symmetry": 17, "strongest_line_cm-1": 171, "strongest_line_percent_of_area": 51, "strongest_line_efficiency_1e-9_per_cm_per_sr": 45, "total_efficiency_1e-9_per_cm_per_sr": 87, "lines": [{"frequency_cm-1": 45, "symmetry": "E1g", "area_percent_of_strongest": null, "kinetic_energy_and_motion": "F 92%; turns SiF₆ groups"}, {"frequency_cm-1": 52, "symmetry": "E2g", "area_percent_of_strongest": "<1", "kinetic_energy_and_motion": "O 43%, K 29%, F 16%; shifts NO₃ groups"}, {"frequency_cm-1": 53, "symmetry": "E2g", "area_percent_of_strongest": "<1", "kinetic_energy_and_motion": "F 79%; turns SiF₆ groups"}, {"frequency_cm-1": 115, "symmetry": "A1g", "area_percent_of_strongest": 3, "kinetic_energy_and_motion": "K 100%"}, {"frequency_cm-1": 127, "symmetry": "E1g", "area_percent_of_strongest": "<1", "kinetic_energy_and_motion": "K 95%"}, {"frequency_cm-1": 129, "symmetry": "E2g", "area_percent_of_strongest": "<1", "kinetic_energy_and_motion": "K 93%"}, {"frequency_cm-1": 171, "symmetry": "E1g", "area_percent_of_strongest": 100, "kinetic_energy_and_motion": "O 96%; turns NO₃ groups"}, {"frequency_cm-1": 177, "symmetry": "E2g", "area_percent_of_strongest": 5, "kinetic_energy_and_motion": "K 65%, O 27%"}, {"frequency_cm-1": 402, "symmetry": "A1g", "area_percent_of_strongest": 1, "kinetic_energy_and_motion": "F 100%; bends SiF₆ groups"}, {"frequency_cm-1": 403, "symmetry": "E2g", "area_percent_of_strongest": 2, "kinetic_energy_and_motion": "F 100%; bends SiF₆ groups"}, {"frequency_cm-1": 403, "symmetry": "E1g", "area_percent_of_strongest": "<1", "kinetic_energy_and_motion": "F 100%; bends SiF₆ groups"}, {"frequency_cm-1": 487, "symmetry": "E2g", "area_percent_of_strongest": "<1", "kinetic_energy_and_motion": "F 100%; stretches Si–F antisymmetrically"}, {"frequency_cm-1": 488, "symmetry": "E1g", "area_percent_of_strongest": 2, "kinetic_energy_and_motion": "F 100%; stretches Si–F antisymmetrically"}, {"frequency_cm-1": 652, "symmetry": "A1g", "area_percent_of_strongest": 22, "kinetic_energy_and_motion": "F 100%; stretches Si–F symmetrically"}, {"frequency_cm-1": 723, "symmetry": "E2g", "area_percent_of_strongest": 9, "kinetic_energy_and_motion": "O 94%; bends NO₃ groups"}, {"frequency_cm-1": 1078, "symmetry": "A1g", "area_percent_of_strongest": 42, "kinetic_energy_and_motion": "O 100%; stretches N–O symmetrically"}, {"frequency_cm-1": 1389, "symmetry": "E2g", "area_percent_of_strongest": 7, "kinetic_energy_and_motion": "N 72%, O 28%; stretches N–O antisymmetrically"}], "optical_modes_by_where_symmetry_allows_them": {"Raman": "4A1g + 5E1g + 8E2g", "infrared": "6A2u + 8E1u", "neither Raman nor infrared": "A1u + 2A2g + 6B1g + 2B1u + B2g + 5B2u + 6E2u"}, "mean_electronic_permittivity": 2.04}, "ground_state": {"method": "r²SCAN", "program": "dft", "energy_above_hull_meV_per_atom": 0, "magnetic_order": "none"}, "notes_on_the_results": {"notes": ["Its lines under 50 cm⁻¹ aren't counted among the strongest, in the shares or in the efficiencies. They lie close to the laser's own line, and their areas go nearly as the inverse square of an unsure frequency. As calculated, and in percent of the strongest line above 50 cm⁻¹, the area is 42 at 45 cm⁻¹.", "A separate calculation of its harmonic spectrum, by frozen waves, found no imaginary mode at its own wavevectors."]}, "run_times": {"this_property": ["r²SCAN DFPT Γ-point phonons, permittivity and Born charges with their ground state (28 atoms, 32 k-points, further k-points of its own for the field's response): 52 s on 16 vCPUs (AMD EPYC).", "r²SCAN DFPT Raman tensors and χ⁽²⁾ with their ground state (28 atoms, 18 k-points, 32-point k-mesh for the density and further k-points of its own for the field's response): 1.7 min on 16 vCPUs (Intel Xeon).", "Together these used 42 vCPU-minutes."]}}